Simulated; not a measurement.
{"formula": "C20H10La2O18", "space_group": "P-1", "property": "spin–orbit splittings at the band edges", "method": {"name": "r²SCAN with spin–orbit coupling", "program": "dft", "known_error": "In our tests on 11 semiconductors with no atom heavier than tellurium, r²SCAN's split-off energies were typically 5% under the measured ones (in Carrier and Wei, arXiv:cond-mat/0403409), while its gaps are usually too narrow, and its spin splittings have had only one test against measurement (Sakano et al., arXiv:1205.3005)."}, "notes": ["The bands, and so the gap, were made self-consistent with spin–orbit coupling, with no atom moved.", "The crystal has an inversion, which with time reversal keeps every level twofold, so no band's spins are split.", "Coordinates of k are in the reciprocal axes of the conventional cell.", "The remaining notes are on the crystal's structure and ground state.", "The gap in r²SCAN+rVV10 is typically 20 to 30% too narrow, by our tests."], "structure": {"cell": {"a": 6.408, "b": 9.372, "c": 9.532, "alpha": 88.87, "beta": 75.1, "gamma": 76.92}, "sites": [["La", "2i", 0.1446, 0.0592, 0.2793], ["H", "2i", -0.0185, 0.5709, 0.7436], ["H", "2i", 0.2882, 0.0007, 0.7836], ["H", "2i", 0.198, 0.5651, 0.3783], ["H", "2i", 0.2785, 0.0719, 0.6365], ["H", "2i", 0.3127, 0.338, 0.9013], ["C", "2i", 0.1672, 0.6191, 0.8518], ["C", "2i", 0.293, 0.2804, 0.4228], ["C", "2i", 0.3306, 0.5369, 0.4322], ["C", "2i", 0.3379, 0.5593, 0.9295], ["C", "2i", 0.3433, 0.7946, 0.4148], ["C", "2i", 0.391, 0.8188, 0.9724], ["C", "2i", 0.3942, 0.4082, 0.9465], ["C", "2i", 0.4005, 0.3916, 0.4657], ["C", "2i", 0.4278, 0.6456, 0.4651], ["C", "2i", 0.444, 0.6535, 0.9833], ["O", "2i", 0.0853, 0.5206, 0.8014], ["O", "2i", 0.1086, 0.7516, 0.8356], ["O", "2i", 0.1463, 0.3215, 0.3534], ["O", "2i", 0.1477, 0.8648, 0.4789], ["O", "2i", 0.1902, 0.0331, 0.7209], ["O", "2i", 0.2332, 0.8915, 0.068], ["O", "2i", 0.3504, 0.1482, 0.4524], ["O", "2i", 0.4546, 0.8394, 0.3024], ["O", "2i", 0.4853, 0.1272, 0.1291]], "relaxed_in": "r²SCAN+rVV10", "starting_structure": "a measured one from the Crystallography Open Database"}, "values": {"r²SCAN_gap_without_the_coupling_eV": 2.84, "r²SCAN_gap_with_the_coupling_eV": 2.84, "valence_top_at": "near k = (0.17, 0, −0.17)", "conduction_bottom_at": "zone-boundary point k = (0.5, 0, 0)", "valence_spin_splitting_meV": 0, "valence_spin_splitting_coefficient_α_eV_Å": 0, "conduction_spin_splitting_meV": 0, "conduction_spin_splitting_coefficient_α_eV_Å": 0}, "ground_state": {"method": "r²SCAN+rVV10", "program": "dft", "energy_above_hull_meV_per_atom": 135, "magnetic_order": "none"}, "notes_on_the_results": {"notes": ["Without the coupling, neither edge is a threefold level that lies clear of the other bands, so no split-off energy is given."]}, "run_times": {"this_property": ["r²SCAN single point, 2 runs (50 atoms): 10 s (24 k-points) and 25 s (90 k-points) on 16 vCPUs (AMD EPYC).", "r²SCAN single point with band energies, 2 runs (50 atoms, 24 k-points): 20 s (bands at 46 k-points) and 34 s (bands at 86 k-points) on 16 vCPUs (AMD EPYC).", "r²SCAN+SOC single point with band energies (50 atoms, 24 k-points, with a search for the band edges over many further k-points): 34 s on 16 vCPUs (AMD EPYC).", "Together these used 33 vCPU-minutes."]}}